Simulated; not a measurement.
{"formula": "CuC3H6S3I", "space_group": "P-1", "property": "effective masses", "method": {"name": "r²SCAN+rVV10 without spin–orbit coupling or phonons, as the bare bands' conductivity masses, averaged over each edge's carriers at 300 K", "program": "The DFT code and BoltzTraP2 26.3.1"}, "notes": ["A carrier's mass is the harmonic mean over directions.", "The distance to the next band is the least at one k-point, among the states within 0.1 eV of the edge.", "Spin–orbit coupling on its heavy atoms can change the masses markedly.", "Values are capped at 50 mₑ. A heavier mass is only rough, and the interpolation's noise can make it far too light.", "Coordinates of k are in the reciprocal axes of the conventional cell.", "The remaining notes are on the crystal's structure and ground state.", "r²SCAN binds monovalent Cu in halides too weakly against divalent Cu and the metal, by 0.3 to 0.5 eV for each Cu atom in our tests against measurement. So it makes the real CuCl, CuBr and CuI unstable, and halides with less Cu too stable.", "r²SCAN+rVV10 puts Cu's and Ag's filled d levels too high, so such a compound's gap is typically 0.6 to 1.1 eV too narrow, and can close."], "caution": "Some of these results are doubtful; see the notes after them.", "structure": {"cell": {"a": 4.09, "b": 9.828, "c": 10.768, "alpha": 79.69, "beta": 77.7, "gamma": 77.94}, "sites": [["Cu", "2i", 0.234, 0.0608, 0.0812], ["C", "2i", 0.1052, 0.3051, 0.2614], ["C", "2i", 0.1448, 0.7538, 0.4768], ["C", "2i", 0.3496, 0.5516, 0.1715], ["H", "2i", 0.084, 0.2674, 0.5471], ["H", "2i", 0.1804, 0.5864, 0.1019], ["H", "2i", 0.2413, 0.836, 0.4046], ["H", "2i", 0.3395, 0.659, 0.4799], ["H", "2i", 0.4065, 0.6429, 0.2018], ["H", "2i", 0.417, 0.514, 0.8697], ["S", "2i", 0.0522, 0.8246, 0.6263], ["S", "2i", 0.1461, 0.4557, 0.3149], ["S", "2i", 0.2104, 0.2803, 0.1077], ["I", "2i", 0.2434, 0.0923, 0.8272]], "relaxed_in": "r²SCAN+rVV10", "starting_structure": "a measured one from the Crystallography Open Database"}, "values": {"electron_mass_mₑ": 5.9, "electron_masses_by_direction_mₑ": {"at 14° from the normal to the ab plane": 3.3, "at 10° from a": 6.0, "at 4° from the normal to the ac plane": 27}, "electron_density_of_states_mass_mₑ": 6.3, "effective_density_of_conduction_states_at_300_K_per_cm3": 4e+20, "conduction_bottom_at": "zone-boundary point k = (0.5, 0.5, 0.5)", "distance_to_the_next_conduction_band_eV": 0.01, "hole_mass_mₑ": 2.8, "hole_masses_by_direction_mₑ": {"along a": 0.98, "at 7° from the normal to the ab plane": 26, "normal to the ac plane": "over 50"}, "hole_density_of_states_mass_mₑ": 4.1, "effective_density_of_valence_states_at_300_K_per_cm3": 2.1e+20, "valence_top_at": "Γ", "distance_to_the_next_valence_band_eV": 0.23}, "ground_state": {"method": "r²SCAN+rVV10", "program": "dft", "energy_above_hull_meV_per_atom": 90, "magnetic_order": "none"}, "notes_on_the_results": {"notes": ["Holes, whose edge lies at Γ: 0.98 mₑ along a, 26.3 at 7° from the normal to the ab plane and 66 normal to the ac plane, with a harmonic mean of 2.79. Their density-of-states mass, with all bands and valleys, is 4.11 mₑ. At the edge's own wavevector, the next band lies 0.27 eV lower. Among the states within 0.1 eV of the edge, that vertical distance falls to about 0.23 eV.", "The remaining notes are on the crystal's structure and ground state.", "Its volume ends 6% smaller than in the measured structure from which it began. The calculation leaves out thermal and zero-point expansion."], "on_the_method": {"known_error": "We have no test on bands as narrow as its electrons', whose masses depend strongly on the functional, and whose real carriers often hop as small polarons, while in our tests the holes' masses of nine semiconductors were 13% off HSE06's."}}, "run_times": {"this_property": ["r²SCAN+rVV10 single point with band energies, 6 runs (28 atoms, 24 k-points): from 8 s (bands at 1 k-point) to 73 s (bands at 320 k-points) on 16 vCPUs, summing to 2.9 min.", "BoltzTraP2, band interpolation and Boltzmann transport (28 atoms, 6 bands, 605 irreducible k-points): 11 s on 4 vCPUs (AMD EPYC).", "Together these used 46 vCPU-minutes."]}}